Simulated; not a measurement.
{"formula": "K5AlW6O22", "space_group": "C2", "property": "refractive index and optical absorption", "method": {"name": "r²SCAN by independent particles, moved to HSE06's gap, without excitons, local fields, phonons or spin–orbit coupling", "program": "dft", "known_error": "In our tests on 54 crystals with direct gaps over 1.2 eV, it missed the refractive index measured below the gap by 3% on average, while Abbe numbers were about a quarter too high, and absorption near the edge was often only half the measured."}, "notes": ["If p, d or f levels of W form a band edge, spin–orbit coupling mixes them, which can brighten a weak or forbidden transition, though not one that parity forbids, and can shrink the spread between polarisations.", "The onsets share the error of HSE06's gap. In our tests on 35 oxides of early transition metals to which it gave over 4 eV, HSE06's gap was always wider than the measured one, mostly an edge of absorption, by 1.0 eV on average.", "Coordinates of k are in the reciprocal axes of the conventional cell.", "The remaining notes are on the crystal's structure and ground state.", "In a wide-gap oxide of Ti, V, Nb, Ta, Mo or W, the gap in r²SCAN is typically 0 to 15% below the measured edge of absorption, by our tests."], "structure": {"cell": {"a": 13.55, "b": 7.745, "c": 20.307, "beta": 99.69}, "sites": [["K", "2a", 0, 0, 0], ["K", "2b", 0, 0.3538, 0.5], ["K", "4c", 0.0421, 0.1989, 0.2966], ["K", "4c", 0.0891, 0.6232, 0.8012], ["K", "4c", 0.1642, 0.8647, 0.1785], ["K", "4c", 0.1893, 0.9383, 0.6722], ["Al", "2a", 0, 0.4675, 0], ["Al", "2b", 0, 0.837, 0.5], ["W", "4c", 0.0788, 0.7229, 0.3554], ["W", "4c", 0.1381, 0.0734, 0.8644], ["W", "4c", 0.1517, 0.3767, 0.1437], ["W", "4c", 0.2053, 0.4118, 0.6373], ["W", "4c", 0.2262, 0.6778, 0.9966], ["W", "4c", 0.2276, 0.0435, 0.4978], ["O", "4c", -0.001, 0.8652, 0.3043], ["O", "4c", 0.0176, 0.7168, 0.4304], ["O", "4c", 0.0325, 0.9428, 0.8652], ["O", "4c", 0.0458, 0.5252, 0.3177], ["O", "4c", 0.0569, 0.3435, 0.0677], ["O", "4c", 0.0951, 0.5407, 0.1824], ["O", "4c", 0.0956, 0.5992, 0.9758], ["O", "4c", 0.1036, 0.2687, 0.6296], ["O", "4c", 0.1089, 0.966, 0.5219], ["O", "4c", 0.1125, 0.2495, 0.8102], ["O", "4c", 0.1391, 0.1784, 0.9501], ["O", "4c", 0.1389, 0.1963, 0.1934], ["O", "4c", 0.1641, 0.5312, 0.5541], ["O", "4c", 0.1721, 0.9237, 0.4082], ["O", "4c", 0.1949, 0.5743, 0.6952], ["O", "4c", 0.199, 0.57, 0.4217], ["O", "4c", 0.1988, 0.7636, 0.3115], ["O", "4c", 0.2064, 0.9244, 0.8122], ["O", "4c", 0.1996, 0.2609, 0.4785], ["O", "4c", 0.2065, 0.8953, 0.0164], ["O", "4c", 0.2189, 0.5623, 0.0868], ["O", "4c", 0.2414, 0.1975, 0.0845]], "relaxed_in": "r²SCAN", "starting_structure": "a calculated one from the Materials Cloud three-dimensional crystals database, as copied in the data set Massive Atomic Diversity"}, "values": {"refractive_index_at_long_wavelengths": 1.87, "electronic_permittivity": 3.48, "refractive_index_at_589_nm": 1.9, "refractive_index_at_589_nm_by_polarisation": {"along a": 1.88, "perpendicular to the ab plane": 1.91, "along b": 1.92}, "birefringence_at_long_wavelengths": 0.046, "birefringence_at_589_nm": 0.048, "abbe_number": 33, "onset_of_direct_absorption_at_1_per_μm_eV": 5.34, "onset_above_band_gap_eV": 0.17, "onset_of_direct_absorption_at_10_per_μm_eV": 5.61, "direct_absorption_at_589_nm_per_μm": 0, "efficiency_of_an_ideal_solar_cell_0.5_μm_thick_by_direct_absorption_percent": 0.0}, "ground_state": {"method": "r²SCAN", "program": "dft", "energy_above_hull_meV_per_atom": 11, "magnetic_order": "none"}, "notes_on_the_results": {"notes": ["Every transition is moved up by 1.07 eV, which makes the least direct gap 5.17 eV, as in HSE06. That is also its band gap.", "The transition across r²SCAN's least direct gap, at the zone-boundary point k = (1, 0, 0), is forbidden or nearly so: its Kane energy 2|p|²/m is under 0.01 eV. The first transition at that point whose mean Kane energy is 1 eV or more lies 0.74 eV higher.", "Some polarisation reaches 1 per μm at 5.31 eV, and at 5.42 eV all of them do, a spread of 0.11 eV. The first polarisation lies at 27° from c and the last along b, 90° apart.", "Up to 12 eV, the mean ε₂, smoothed by 0.1 eV, has peaks of 5.3 at 6.8 eV and 3.6 at 10.6 eV."]}, "run_times": {"this_property": ["HSE06 single point with band energies (68 atoms, 9 k-points, bands at 5 k-points): 3.0 min on 32 vCPUs (Intel Xeon).", "r²SCAN single point with independent-particle optics (68 atoms, 16 k-points, 8-point k-mesh for the optics, 540 bands, k·p interpolation between the k-points): 4.5 min on 16 vCPUs (Intel Xeon).", "r²SCAN single point with independent-particle optics (68 atoms, 16 k-points, 1 k-point for the optics, 181 empty bands): 1.8 min on 16 vCPUs (Intel Xeon).", "Together these used 3.3 vCPU-hours."]}}